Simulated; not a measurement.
{"formula": "RuIr3Ga4", "space_group": "Pmmm", "property": "relaxed structure and formation energy", "method": {"name": "r²SCAN", "program": "our DFT code", "known_error": "On alloys and other crystals with few anions or none in our tests, it missed measured formation enthalpies by 0.05 eV per atom and volumes by 1.5% on average. Its competing phases and elements may have used any of our builds. Put on one zero, their energies agreed within 0.13 meV per atom in nine of ten, but about one magnetic run in fifty ended in another state."}, "notes": ["A learned potential took the relaxation's first steps, and DFT finished it. No distortion of lower symmetry was looked for, except any that an order of spins or orbitals brings, so the crystal may be unstable against one.", "The values with spin–orbit coupling rest on a further run, with no atom moved. All the others leave it out. In our tests on six compounds, our DFT code and VASP differed by 0.01 eV per atom on average in the coupling's effect on the formation energy.", "The hull is built from a list of measured and predicted phases of these elements, in the same method. Most of those were relaxed by a learned potential and then loosely by DFT, which in a few left the potential's cell as it was.", "In our tests the cohesive energies of 22 transition metals missed by 0.4 eV per atom on average, and a compound carries its elements' errors in proportion.", "The states at the Fermi level are averaged over about 0.1 eV.", "A label such as Ir1 counts that element's sites, in the structure's order.", "The formation energy is relative to hcp Ru, fcc Ir and α-Ga."], "structure": {"cell": {"a": 3.019, "b": 4.257, "c": 8.53}, "sites": [["Ru", "1a", 0, 0, 0], ["Ir", "1c", 0, 0, 0.5], ["Ir", "2r", 0, 0.5, 0.2536], ["Ga", "1f", 0.5, 0.5, 0], ["Ga", "1h", 0.5, 0.5, 0.5], ["Ga", "2s", 0.5, 0, 0.2442]], "relaxed_in": "r²SCAN", "before_relaxation": {"source": "a calculated one from the Alexandria database", "space_group": "Pmmm", "cell": {"a": 3.047, "b": 4.303, "c": 8.63}, "sites": [["Ru", "1a", 0, 0, 0], ["Ir", "1c", 0, 0, 0.5], ["Ir", "2r", 0, 0.5, 0.254], ["Ga", "1f", 0.5, 0.5, 0], ["Ga", "1h", 0.5, 0.5, 0.5], ["Ga", "2s", 0.5, 0, 0.2439]]}}, "values": {"formation_energy_eV_per_atom": -0.465, "energy_above_hull_meV_per_atom": 6, "cohesive_energy_eV_per_atom": 5.34, "band_gap_eV": 0.0, "states_at_fermi_level_per_eV_per_atom": 0.18, "unenhanced_sommerfeld_coefficient_mJ_per_K2_per_mol_of_atoms": 0.41, "density_g_per_cm3": 14.49, "volume_Å3_per_atom": 13.7, "magnetic_order": "none", "formation_energy_with_spin_orbit_eV_per_atom": -0.445, "band_gap_with_spin_orbit_eV": 0.0, "states_at_fermi_level_with_spin_orbit_per_eV_per_atom": 0.18, "dimensions_of_bonding": 3, "is_polar": false, "nearest_neighbours_Å": {"Ru–Ga": 2.57, "Ir–Ga": 2.59}, "neighbours": {"Ru": "8 Ga (4 at 2.57 and 4 at 2.61 Å), 2 Ru at 3.02 Å and 4 Ir at 3.03 Å", "Ir1": "8 Ga (4 at 2.61 and 4 at 2.65 Å) and 6 Ir (4 at 2.99 and 2 at 3.02 Å)", "Ir2": "8 Ga (2 at 2.59, 4 at 2.61 and 2 at 2.64 Å), 4 Ir (2 at 2.99 and 2 at 3.02 Å) and 2 Ru at 3.03 Å", "Ga1": "4 Ru at 2.61 Å, 4 Ir at 2.64 Å and 6 Ga (4 at 2.98 and 2 at 3.02 Å)", "Ga2": "8 Ir (4 at 2.59 and 4 at 2.61 Å) and 6 Ga (2 at 3.02 and 4 at 3.05 Å)", "Ga3": "2 Ru at 2.57 Å, 6 Ir (4 at 2.61 and 2 at 2.65 Å) and 6 Ga (2 at 2.98, 2 at 3.02 and 2 at 3.05 Å)"}, "lowest_mixture_of_other_formulas": [{"formula": "RuIr5Ga6", "space_group": "Immm", "share_of_atoms": 0.5, "formation_energy_eV_per_atom": -0.467, "structure_is_from": "Alexandria"}, {"formula": "RuIr2Ga3", "space_group": "Cmmm", "share_of_atoms": 0.5, "formation_energy_eV_per_atom": -0.464, "structure_is_from": "Alexandria"}], "energy_above_that_mixture_meV_per_atom": 0}, "notes_on_the_results": {"notes": ["The crystal lies 6 meV per atom above another structure of this formula, one built by analogy with a form of Sc₄RuIr₃, in space group I4/mmm. That structure has a formation energy of −0.472 eV per atom and 13.7 Å³ per atom, and is listed with 8 atoms in its primitive cell. On its own mesh of k-points, that structure's gap is zero in r²SCAN.", "The relaxed crystal is itself among the listed phases, one from Alexandria.", "No lower state came from starting with parallel or opposed spins."]}, "run_times": {"relaxation_and_ground_state": ["The learned potential PET-MAD, first guess at the structure, which DFT may not use (8 atoms): 11 s on 4 vCPUs (AMD EPYC).", "Our DFT code, r²SCAN single point, 11 runs: from 8 s (8 atoms, 288 k-points, light settings) to 44 s (16 atoms, 128 k-points, spin-polarised, light settings) on 4 vCPUs (AMD EPYC), summing to 3.5 min.", "Our DFT code, r²SCAN single point (16 atoms, 140 k-points, spin-polarised, light settings): 11 s on 16 vCPUs (AMD EPYC).", "Our DFT code, r²SCAN relaxation, 2 runs (8 atoms, 4 steps): 8 s (324 k-points) and 14 s (800 k-points) on 16 vCPUs (AMD EPYC).", "Our DFT code, r²SCAN single point with band energies (8 atoms, 420 k-points, bands at 342 k-points): 9 s on 16 vCPUs (AMD EPYC).", "Our DFT code, r²SCAN single point with density of states (8 atoms, 216 k-points, 1,728-point k-mesh for the density of states): 8 s on 16 vCPUs (AMD EPYC).", "Our DFT code, r²SCAN+SOC single point with density of states (8 atoms, 216 k-points, 1,728-point k-mesh for the density of states): 24 s on 16 vCPUs (AMD EPYC).", "Together these used 34 vCPU-minutes."]}}